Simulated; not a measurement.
{"material": "amorphous As₂₇Se₇₃", "family": "selector and phase-change alloys", "design": {"base": "Se", "second": "As", "second_percent": 27, "third": null, "third_percent": 0, "fourth": null, "fourth_percent": 0}, "nominal_atomic_percent": {"As": 27.0, "Se": 73.0}, "method": "A learned potential (a NEP) cooled 6 melts of about 100 atoms (starting temperature 1200 K) at 0.7 K/ps, under 0.3 GPa, and another, PET-MAD, annealed them. r²SCAN+rVV10 then relaxed each glass's atoms and volume at 0 K. The melts were cooled under a load, which was chosen to bring six trial glasses near their measured densities. So fast a quench leaves more disorder than a real glass has, and the composition may really crystallise or unmix. The cells were relaxed in r²SCAN+rVV10 at one k-point, without spin, first by VASP and then more tightly by our DFT code, which moved a cell's atoms by up to 2.10 Å. The density, the neighbours, the spectrum and HSE06's levels are our DFT code's, of the cells as it left them. The moduli, the formation energy and any dielectric constant are VASP's, of the cells as VASP had left them. A cell counts as relaxed if no force is over 0.15 eV/Å. A learned potential proposes how the ions follow a strain or a field, and directions in which it slides are pinned. That can leave one cell's modulus a fifth too high. The moduli are Voigt's averages, an upper bound. Neighbours are counted within 0.4 Å of the sum of their covalent radii but not across four-membered rings, and their means are over the atoms. The mean bond length averages each kind of bond's median. The formation energy is from the elements' crystals and molecules, whose runs had their own cutoff and k-meshes, with no correction. The electrons' responses are plain r²SCAN's. The spectrum is our DFT code's, of independent electrons on a 2×2×2 mesh, with the empty bands raised by HSE06's shift. Tauc's line is fitted where α is 100,000 to 400,000 per cm. The index is at 1550 nm, from that spectrum alone. The index leaves out the defects' absorption, below the Tauc gap or under 0.25 eV in r²SCAN. From that cut up to the foot of the range of Tauc's fit, or to 0.2 eV above the cut if that is higher, ε₂ is capped by a curve of Tauc's form, (1 − cut/E)², which is scaled to meet the spectrum there, so that ε₂ falls to zero with no step. That shape is a choice. The index's standard error holds the cut and the cap still. A nearly gapless cell's index can be a fifth from the others'. The gap between a cell's HSE06 levels is left out where its gap at Γ in r²SCAN+rVV10 is under 0.25 eV, as such a cell may have a lower state with spin. In plain r²SCAN the mean gap of the cells whose HSE06 gaps are given is 0.99 eV at Γ, but 0.94 eV on the spectrum's mesh, so a gap at Γ can overstate a cell's band gap.", "check_against_measurements": {"summary": "Against measurements on chalcogenide films and glasses, this method's mean error, and its root-mean-square error in a change, were: density 3% low and 4% (32 cases, and 1 with no value); Young's modulus 14% low and 20% (32 cases); index 7% high and 11% (18 cases); dielectric constant κ 4% high and 24% (8 cases, and 2 with no value); Tauc gap 22% low and 29% (27 cases). Over amorphous materials of all sorts, they were 1% high and 2% for 50 bond lengths, and 1% high and 13% for 53 coordination numbers. Between like materials the Tauc gap did no better than predicting no change. There were too few cases to judge dielectric constant κ. No formation energy or thermal conductivity was compared. The check didn't have the cap on the spectrum, or our DFT code's relaxation, spectra and levels, so the errors with those are untested.", "properties": {"density": {"bar": "met", "least_change_taken_as_resolved": "10%"}, "Young's modulus": {"bar": "missed, with an error in a change of 20%, against a bar of 13% and 44% for predicting no change", "least_change_taken_as_resolved": "22%"}, "refractive index": {"bar": "missed, with an error in a change of 11%, against a bar of 3.5% and 22% for predicting no change", "least_change_taken_as_resolved": "13%"}, "mean bond length": {"bar": "missed, with an error in a change of 2.7% among films, against a bar of 2% and 22% for predicting no change", "least_change_taken_as_resolved": "4%"}, "mean coordination number": {"bar": "missed, with an error in a change of 13% (15% among films), against a bar of 10% and 69% for predicting no change", "least_change_taken_as_resolved": "17%"}}, "failed": {"Tauc gap, between like materials": "an error in a change of 29%, against a bar of 9% and 24% for predicting no change"}}, "density_g_per_cm3": {"mean": 4.349, "standard_error": 0.023, "cells": 6}, "youngs_modulus_gpa": null, "refractive_index": {"mean": 2.755, "standard_error": 0.013, "cells": 6}, "static_dielectric_constant": {"mean": 10.21, "standard_error": 0.914, "cells": 2}, "tauc_gap_ev": {"mean": 1.608, "standard_error": 0.03, "cells": 6}, "mean_coordination": {"mean": 2.277, "standard_error": 0.008, "cells": 6}, "mean_bond_length_angstrom": {"mean": 2.405, "standard_error": 0.001, "cells": 6}, "formation_energy_ev_per_atom": {"mean": 0.007, "standard_error": 0.001, "cells": 6}, "reuss_lower_bound_on_youngs_modulus_gpa": null, "neighbours": {"As": {"Se": {"number": 2.994, "median_distance_angstrom": 2.425}}, "Se": {"As": {"number": 1.107, "median_distance_angstrom": 2.425}, "Se": {"number": 0.9, "median_distance_angstrom": 2.357}}}, "spectrum": {"note": "Near and below the gap it includes the defect states that so fast a quench leaves. There one cell's transition can dominate, and so coarse a mesh can exaggerate it. Points that those lowest transitions dominate are left out.", "photon_energy_ev": [1.1, 1.6, 2.1, 2.6, 3.1, 3.6, 4.1, 4.6], "epsilon_2": [0.587, 0.496, 1.829, 5.04, 7.707, 9.0, 9.328, 8.931]}, "each_cells_hse06_gap_between_levels_at_gamma_ev": [1.92, null, 1.629, 0.682, 1.54, 1.407], "hse06_shift_of_the_spectrum_ev": 0.516, "each_cells_refractive_index": [2.703, 2.789, 2.752, 2.769, 2.777, 2.741], "notes_on_the_results": {"why_null": "Values of youngs_modulus_gpa and reuss_lower_bound_on_youngs_modulus_gpa that aren't known to be sound are left out.", "remarks": ["Cell 2 gave no response to a field. As VASP had left it, its gap in r²SCAN is under 0.25 eV, which is too narrow for a finite field.", "Cell 4 gave no response to a field. As VASP had left it, its gap in r²SCAN is under 0.25 eV, which is too narrow for a finite field.", "HSE06's highest filled and lowest empty levels at Γ may be a defect's.", "HSE06's shift is how much further apart it puts the six levels on each side of the gap, on average, than r²SCAN does.", "Tauc's line is fitted to the cells' mean r²SCAN spectrum of independent electrons, raised by HSE06's shift, where α is 100,000 to 400,000 cm⁻¹.", "The cells that have a spectrum have a mean density of 4.349 g/cm³.", "The index depends on the place and the shape of its cut. With a linear ramp from 0.2 eV below the cut to 0.2 eV above it, in place of the cap, it would be 2.764."]}, "run_times": ["melt and quench on a learned NEP in LAMMPS, and an anneal on PET-MAD-S 1.6, 6 runs (97 to 103 atoms): 1,077 to 1,174 s each on 4 vCPUs (AMD EPYC).", "r²SCAN+rVV10 relaxation in our DFT code, 6 runs (97 to 103 atoms): 100 to 579 s each on 8 vCPUs (AMD EPYC).", "r²SCAN optical spectrum and HSE06 levels in our DFT code, 6 runs (97 to 103 atoms): 118 to 340 s each on 16 vCPUs (AMD EPYC, Intel Xeon)."]}